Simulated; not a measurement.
{"formula": "La2MnZnAs2O2", "space_group": "P-4m2", "property": "lattice thermal conductivity", "of": {"temperature_K": 600}, "method": {"name": "the phonons' Boltzmann equation with three-phonon, four-phonon and isotope scattering but none by spins, and wave-like tunnelling between branches, on forces from r²SCAN", "program": "The DFT code, phono3py 4.13 and FourPhonon 1.3, with our own scripts for the force constants", "known_error": "In our test of r²SCAN near 300 K on 44 crystals that are bonded in three dimensions, it lay typically 13% above single crystals' measured values and 50% above polycrystals', and one in ten was off by a factor of 2. None of those was a metal or a magnet, or held hydrogen."}, "notes": ["The crystal is taken as perfectly ordered, and any mixing of its elements on one kind of site, as in a solid solution, would usually lower the conductivity, and greatly if their masses differ widely.", "The conductivity is a mean over directions, for the perfect lattice as it is at 0 K, whether or not that survives to this temperature.", "The force constants were fitted to the forces in 68 randomly displaced supercells, with Born charges found by perturbation theory with PBEsol+U, on the crystal as relaxed in that, with a U of 3.9 eV on Mn.", "The forces are those of the antiferromagnetic state that was calculated, at 0 K. Heat that the spins carry is left out, and so is their scattering of phonons. That scattering would lower the lattice's part, above all where the spins are disordered. In our test at 300 K, MnF₂, MnO and MnTe, and NiO and Fe₂O₃ with a U, came out at 0.7 to 1.4 times their measured conductivities, but Cr₂O₃ at 3.4 times.", "The strongest bonds set the cubic forces' share, which says little of a loosely held atom.", "The carriers' medians are weighted by the heat that each mode carries, and that of the free path needn't be the product of the other two. These medians follow whichever modes still carry the heat, so more scattering can raise them.", "The carriers' speed along a direction is only its part that way, and the figures that name no direction are of the mean.", "Branches are counted from the lowest at each wavevector.", "The phonons' mesh has 1,183 wavevectors, and a listed mode's share of the heat is that of all its equivalent wavevectors together. The modes nearest Γ also stand for the longer waves that the mesh misses, so their shares, and those of the lowest frequencies, depend on the mesh.", "Tunnelling between branches is in the conductivity, and is left out of the shares of the heat and of the medians.", "The heat capacity and the diffusivity too are the vibrations' alone.", "Wavevectors q are in the reciprocal axes of the conventional cell.", "The remaining notes are on the crystal's structure and ground state.", "r²SCAN can choose the wrong magnetic order, or give one to a crystal that really has none."], "caution": "The crystal's structure or ground state is in some doubt; see the notes after the results.", "structure": {"cell": {"a": 4.101, "c": 9.112}, "sites": [["La", "2g", 0, 0.5, 0.367], ["Mn", "1a", 0, 0, 0], ["Zn", "1b", 0.5, 0.5, 0], ["As", "2g", 0, 0.5, 0.8327], ["O", "1c", 0.5, 0.5, 0.5], ["O", "1d", 0, 0, 0.5]], "relaxed_in": "r²SCAN", "starting_structure": "a calculated one from the Open Quantum Materials Database"}, "values": {"conductivity_W_per_m_K": 3.7, "conductivity_by_axis_W_per_m_K": {"a": 4.6, "b": 4.6, "c": 2.0}, "isotopically_pure_conductivity_W_per_m_K": 3.7, "conductivity_in_100_nm_grains_W_per_m_K": 2.8, "conductivity_by_axis_within_one_100_nm_grain_W_per_m_K": {"a": 3.6, "b": 3.6, "c": 1.1}, "frequency_below_which_heat_is_carried_in_100_nm_grains_cm-1": {"50%": 72, "90%": 345}, "percent_of_heat_by_the_lowest_three_branches_in_100_nm_grains": 54, "lattice_thermal_diffusivity_mm2_per_s": 1.8, "isochoric_heat_capacity_MJ_per_m3_K": 2.11, "heat_carriers": {"median_free_path_nm": 15, "median_speed_km_per_s": 2.4, "median_lifetime_ps": 6.8, "percent_of_heat_capacity_that_carries_half_the_heat": 2.0}, "heat_carriers_along_the_best_direction": {"median_speed_km_per_s": 1.8, "median_lifetime_ps": 5.7, "percent_of_heat_capacity_that_carries_half_the_heat": 2.0}, "heat_carriers_along_the_worst_direction": {"median_speed_km_per_s": 1.9, "median_lifetime_ps": 21, "percent_of_heat_capacity_that_carries_half_the_heat": 0.14}, "frequency_below_which_heat_is_carried_cm-1": {"50%": 62, "90%": 325}, "percent_of_heat_by_frequency_cm-1": {"0 to 50": 41, "50 to 100": 37, "100 to 150": 8, "150 to 200": 1, "200 to 250": 0, "250 to 300": 1, "300 to 350": 6, "350 to 400": 3, "over 400": 3}, "percent_of_heat_by_branch": {"1": 17, "2": 22, "3": 26, "4": 5, "5": 7, "6": 4, "7 to 24": 19}, "modes_that_carry_the_most_heat": [{"branch": 3, "at": "q = (1/13, 0, 0)", "equivalent_wavevectors": 4, "frequency_cm-1": 31, "speed_km_per_s": 4.8, "lifetime_ps": 44, "percent_of_heat": 5.3}, {"branch": 3, "at": "q = (0, 0, 1/7)", "equivalent_wavevectors": 2, "frequency_cm-1": 21, "speed_km_per_s": 3.9, "lifetime_ps": 150, "percent_of_heat": 4.5}, {"branch": 1, "at": "q = (1/13, 0, 1/7)", "equivalent_wavevectors": 8, "frequency_cm-1": 20, "speed_km_per_s": 2.4, "lifetime_ps": 68, "percent_of_heat": 3.0}, {"branch": 2, "at": "q = (1/13, 1/13, 0)", "equivalent_wavevectors": 4, "frequency_cm-1": 27, "speed_km_per_s": 2.9, "lifetime_ps": 82, "percent_of_heat": 3.0}, {"branch": 3, "at": "q = (1/13, 0, 1/7)", "equivalent_wavevectors": 8, "frequency_cm-1": 37, "speed_km_per_s": 4.4, "lifetime_ps": 14, "percent_of_heat": 2.2}, {"branch": 2, "at": "q = (1/13, 0, 0)", "equivalent_wavevectors": 4, "frequency_cm-1": 18, "speed_km_per_s": 2.8, "lifetime_ps": 43, "percent_of_heat": 1.8}, {"branch": 2, "at": "q = (1/13, 0, 1/7)", "equivalent_wavevectors": 8, "frequency_cm-1": 22, "speed_km_per_s": 2.7, "lifetime_ps": 25, "percent_of_heat": 1.5}, {"branch": 2, "at": "q = (1/13, 1/13, 1/7)", "equivalent_wavevectors": 8, "frequency_cm-1": 29, "speed_km_per_s": 2.8, "lifetime_ps": 25, "percent_of_heat": 1.4}], "heat_capacity_weighted_anharmonic_linewidth_percent_of_frequency": 3.3, "cubic_forces_at_classical_thermal_displacements_percent_of_harmonic": 24, "four_phonon_percent_of_heat_carrying_phonons_scattering": 11, "tunnelling_percent_of_conductivity": 4}, "ground_state": {"method": "r²SCAN", "program": "dft", "energy_above_hull_meV_per_atom": 0, "magnetic_order": "antiferromagnetic"}, "notes_on_the_results": {"notes": ["The conductivity would be 14% higher without four-phonon scattering, and 3% lower in the relaxation-time approximation.", "Our own correction for the longest sound waves, which phono3py's mesh samples poorly, gives 10% of the conductivity.", "The grains' walls are taken to scatter every phonon. The conductivity in grains includes 0.15 W/(m K) of tunnelling, which was calculated again with the walls' scattering added to the modes' widths. The values by axis within one grain include tunnelling.", "Tunnelling isn't calculated again for the mean values without four-phonon scattering and with one isotope of each element, but is held at 0.15 W/(m K).", "By the fitted force constants, the lowest optical mode at Γ is 62 cm⁻¹, moving the atoms mostly perpendicular to c, with 43% of its kinetic energy on La, 23% on As, 19% on Zn and 12% on Mn; and the lowest mode of the waves that double the cell, at Z, is 38 cm⁻¹, moving the atoms mostly perpendicular to c, with 89% of its kinetic energy on La. Under 40 cm⁻¹ the fit can be off by tens of cm⁻¹, and can hide a weak instability. A mode can be low because its atoms are heavy, so these shares needn't show which atom is held most loosely.", "A separate calculation of its harmonic spectrum, by frozen waves, found no imaginary mode at its own wavevectors.", "The remaining notes are on the crystal's structure and ground state.", "Without a U, the gap in r²SCAN of a compound with moments on an open d shell can be several times too narrow."]}, "run_times": {"this_property": ["Drawing of randomly displaced supercells: 1 s on 4 vCPUs (AMD EPYC).", "r²SCAN single point, 72 runs (spin-polarised): from 20 s (48 atoms, 6 k-points) to 1.8 min (80 atoms, 2×2×2 k-mesh) on 16 vCPUs (AMD EPYC), summing to 57 min.", "PBEsol+U single point, 2 runs (16 atoms, spin-polarised): 14 s (32 k-points) and 22 s (147 k-points) on 4 vCPUs (AMD EPYC).", "PBEsol+U relaxation (16 atoms, 32 k-points, spin-polarised, 6 steps): 27 s on 4 vCPUs (AMD EPYC).", "PBEsol+U single point with band energies, 2 runs (16 atoms, 147 k-points, spin-polarised): 20 s (bands at 24 k-points) and 22 s (bands at 40 k-points) on 16 vCPUs (AMD EPYC).", "PBEsol+U single point with band energies, 2 runs (16 atoms, 147 k-points, spin-polarised): 27 s (bands at 6 k-points) and 29 s (bands at 4 k-points) on 4 vCPUs (AMD EPYC).", "PBEsol+U DFPT permittivity and Born charges with their ground state (16 atoms, 72 k-points, 243-point k-mesh for the density and further k-points of its own for the field's response, spin-polarised): 2.5 min on 32 vCPUs (Intel Xeon).", "phono3py and FourPhonon, phonon Boltzmann transport with three-phonon scattering and randomly sampled four-phonon processes, after a fit of force constants to given forces (8 atoms, 1,183 three-phonon q-points): 2.9 min on 16 vCPUs (AMD EPYC).", "Together these used 18 vCPU-hours."]}}